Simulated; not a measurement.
{"material": "amorphous SiO₂/largely crystalline HfO₂ with an oxide layer of 75% Sn and 25% W", "family": "dipole layers between amorphous silica and largely crystalline hafnia", "design": {"dopant": "Sn", "codopant": "W", "share": 25}, "added_cations_1e14_per_cm2": {"Sn": 5.44, "W": 1.81}, "method": "Learned potentials made this structure. NEP89 quenched the two films, and PET-MAD relaxed them, and then, with every mass set to 25 u, melted the middle of the stack at 5000 K, held it at 3200 K for 4.5 ps, cooled it to 1400 K in 9 ps and then to 100 K, and relaxed it. r²SCAN at 500 eV (PAW, Γ point, dipole correction) then relaxed it for up to 12 steps, towards 0.12 eV/Å. Atoms tagged 0 stayed where the potentials put them, and those tagged 2 moved as one body. The undoped stacks' and crystalline oxides' values were calculated beforehand in the DFT code, with the same PAW files. A threshold shift is the vacuum step of a blank, which is the same stack with a layer of HfO₂, less this stack's.", "check_against_measurements": "This method missed its check: for six elements, differences between mean shifts were 0.32 V off, where 0.25 was allowed and predicting no change gives 0.44. That supports a large change's direction, and not its size. The other quantities are unchecked. No measured shift was compared for Sn. No measured shift was compared for W.", "limits": "There is no silicon channel, gate metal or fixed charge, and the layer was put at the interface by hand. The potentials have no explicit long-range electrostatics. PET-MAD's energies favour large dipoles more than r²SCAN's do, so it probably exaggerates differences between layers. The slab's free faces can set its gap. The melt's height is fixed by an assumed volume for each oxide, which the added thickness mostly repeats.", "note": "This is one small glass. Its step scatters from glass to glass by 0.6 to 1.2 V, depending on the layer, so only the mean of many is a prediction. A state's shares are as the DFT code divides it among the atoms, and another division would give other shares.", "zero_of_the_shifts": "The blank only adds HfO₂ to HfO₂, which should shift nothing, yet its vacuum step lies 0.26 ± 0.05 V from that of the stack with no layer, for an unknown cause. So the zero of these shifts is unsure by about that much, and those from the blank were mostly more negative than the measured ones. This layer's mean shift is negative from the blank and positive from the stack with no layer, so the calculation doesn't show which way it moves a threshold.", "threshold_shift_of_all_cells_V": {"mean": -0.111, "standard_error": 0.076, "cells": 116, "mean_from_the_stack_with_no_layer": 0.153}, "r2SCAN": {"vacuum_step_hafnia_less_silica_eV": -0.459, "slab_gap_eV": 1.734, "highest_filled_state_shares": {"Si": 0.0, "O": 0.95, "Hf": 0.05, "Sn": 0.0, "W": 0.0}, "lowest_empty_state_shares": {"Si": 0.03, "O": 0.56, "Hf": 0.03, "Sn": 0.38, "W": 0.01}, "threshold_shift_V": -0.808, "largest_force_left_eV_per_angstrom": 0.1, "dopants": {"Sn": {"effective_coordination_number": 4.75, "oxygen_bond_angstrom": 2.042, "share_of_its_oxygens_on_Si": 0.56, "share_of_its_oxygens_on_Hf": 0.44}, "W": {"effective_coordination_number": 4.48, "oxygen_bond_angstrom": 1.838, "share_of_its_oxygens_on_Si": 0.1, "share_of_its_oxygens_on_Hf": 0.7}}, "Si_O_Si_bridges": 39, "oxygens_on_one_Si": 18, "O_O_bonds": 0}, "structure_from_the_learned_potentials": {"cell_angstrom": [10.5, 10.5, 30.0], "elements": "Si O Si O O O O O O Si O O Si O O O Si O O O Si O O O Si O O O O O Si O Si Si Si Si Si Si O O O O O Si Si O O O Si O O Si O Si Si O O Si O Si O O O O Si O O O O O Si O O O O Hf O O O O Hf O O Hf O Hf Hf O O O O O Hf O Hf O Hf O Hf Hf Hf O Hf O Hf O Hf O Hf O O Hf O O Hf O Hf O O O O O O Hf Hf Hf Hf O O O O Hf O O O O O O O O O Hf O O O O O O O Sn W O Sn O W O O Sn Sn Sn O O O O O O O O Sn O", "tags": "11010110011110111000000011111010111100011100100100101001100110111001000112222112122212121111211211121212221122211211221112111221122222221111221211111111111111111111111111", "positions_angstrom": [[10.429, 6.818, 10.86], [8.837, 6.708, 11.19], [9.562, 9.841, 6.697], [0.651, 7.852, 11.966], [8.583, 8.67, 6.089], [0.187, 7.924, 9.672], [10.197, 2.576, 11.74], [3.155, 3.699, 8.252], [9.185, 4.072, 5.992], [4.768, 6.23, 11.03], [4.918, 8.621, 9.355], [0.032, 10.433, 10.926], [6.41, 8.052, 9.714], [2.905, 9.26, 7.984], [2.427, 9.236, 10.522], [8.769, 0.563, 12.757], [3.57, 9.514, 9.392], [1.441, 1.63, 7.687], [7.373, 2.01, 6.171], [2.531, 6.176, 7.702], [7.741, 3.559, 6.623], [5.068, 5.57, 7.981], [2.299, 7.861, 5.761], [6.284, 1.317, 8.443], [3.984, 0.897, 13.675], [1.492, 3.057, 10.043], [6.913, 8.926, 11.026], [6.142, 2.698, 10.556], [8.085, 8.806, 14.124], [8.574, 0.166, 7.713], [8.562, 10.446, 14.267], [7.752, 3.458, 8.278], [5.244, 7.359, 15.996], [7.234, 2.316, 9.386], [6.33, 4.864, 12.946], [8.454, 5.87, 12.498], [7.122, 0.737, 7.186], [2.515, 6.272, 6.084], [0.587, 4.054, 7.707], [5.309, 0.095, 12.809], [9.631, 5.972, 13.599], [3.545, 5.738, 10.077], [2.121, 0.061, 5.783], [1.067, 1.28, 6.118], [0.848, 9.015, 10.773], [4.037, 5.784, 5.607], [10.129, 0.573, 5.784], [3.187, 10.231, 14.416], [3.575, 5.255, 8.536], [0.416, 9.106, 7.208], [7.789, 4.381, 12.329], [7.108, 8.424, 6.787], [9.81, 10.427, 15.253], [5.492, 5.781, 6.421], [1.964, 9.177, 6.658], [6.998, 6.472, 13.065], [3.996, 0.559, 9.583], [1.657, 3.068, 8.424], [7.347, 8.009, 8.347], [0.766, 3.752, 11.331], [6.15, 6.52, 10.202], [6.373, 9.893, 6.628], [4.499, 7.53, 11.935], [1.422, 8.777, 16.785], [9.492, 1.138, 11.399], [0.985, 2.749, 5.409], [1.237, 5.369, 5.536], [8.43, 1.535, 10.197], [6.233, 7.219, 6.155], [6.572, 4.59, 6.095], [0.334, 4.105, 6.106], [7.435, 6.86, 20.857], [5.291, 7.908, 14.502], [2.276, 8.19, 22.77], [0.513, 3.256, 24.585], [4.025, 7.076, 23.057], [5.77, 5.67, 22.571], [0.505, 10.438, 19.065], [5.79, 1.523, 18.613], [7.529, 0.45, 24.522], [6.111, 0.495, 20.394], [4.021, 3.26, 24.584], [0.519, 0.447, 24.528], [4.018, 1.825, 23.059], [5.267, 5.718, 16.338], [0.525, 7.073, 23.064], [9.198, 5.774, 20.447], [7.516, 3.259, 24.581], [0.491, 6.81, 20.845], [3.808, 4.478, 20.281], [0.604, 3.482, 15.62], [1.519, 4.978, 18.056], [9.267, 4.409, 24.158], [5.873, 4.211, 14.278], [5.581, 5.791, 20.395], [2.263, 0.413, 22.573], [9.384, 2.641, 20.163], [9.127, 8.441, 17.237], [7.383, 8.003, 18.591], [2.266, 4.408, 24.159], [4.275, 2.893, 19.1], [5.768, 2.941, 22.763], [3.039, 10.004, 16.401], [4.017, 5.7, 24.525], [0.514, 1.823, 23.056], [4.031, 8.508, 24.585], [10.438, 10.126, 17.213], [1.612, 0.898, 16.732], [5.77, 4.41, 24.153], [7.524, 8.509, 24.583], [5.775, 8.193, 22.762], [1.93, 0.642, 20.278], [2.701, 5.33, 15.27], [9.268, 5.669, 22.578], [1.937, 5.503, 20.214], [9.988, 2.561, 18.274], [9.278, 9.661, 24.154], [9.278, 8.191, 22.77], [6.597, 7.899, 16.729], [0.482, 1.732, 21.019], [7.307, 9.623, 19.603], [0.529, 8.506, 24.591], [4.163, 1.538, 20.746], [1.235, 2.965, 17.412], [4.257, 3.974, 15.457], [7.52, 1.825, 23.052], [5.777, 9.658, 24.154], [0.24, 4.326, 20.331], [5.869, 4.449, 18.842], [5.772, 0.416, 22.571], [7.516, 5.702, 24.53], [7.524, 7.076, 23.058], [4.021, 0.45, 24.527], [2.266, 2.937, 22.773], [9.273, 0.416, 22.567], [2.261, 5.665, 22.575], [5.179, 0.122, 16.475], [6.52, 3.056, 16.556], [3.906, 6.899, 20.961], [4.238, 2.116, 14.701], [0.519, 5.698, 24.535], [2.276, 9.658, 24.159], [7.658, 1.645, 20.903], [9.267, 2.943, 22.765], [4.894, 9.346, 20.648], [8.054, 0.555, 17.431], [5.079, 4.924, 11.949], [0.388, 6.585, 15.661], [3.404, 1.629, 12.323], [4.891, 1.301, 11.103], [6.612, 1.194, 16.687], [8.132, 4.15, 20.408], [7.013, 4.958, 17.273], [2.341, 2.21, 19.062], [3.672, 8.485, 19.69], [3.621, 3.284, 17.193], [2.63, 7.013, 18.832], [8.935, 7.368, 15.534], [0.803, 4.977, 14.41], [2.033, 6.689, 16.909], [0.32, 5.244, 10.745], [3.751, 7.853, 16.477], [3.565, 9.786, 18.406], [5.492, 7.292, 19.034], [1.504, 4.176, 12.724], [2.245, 9.091, 20.52], [8.112, 5.59, 15.763], [8.264, 6.105, 18.522], [6.052, 8.48, 12.813], [7.313, 0.802, 14.952]]}, "structure_after_r2SCAN": {"cell_angstrom": [10.5, 10.5, 30.0], "elements": "Si O Si O O O O O O Si O O Si O O O Si O O O Si O O O Si O O O O O Si O Si Si Si Si Si Si O O O O O Si Si O O O Si O O Si O Si Si O O Si O Si O O O O Si O O O O O Si O O O O Hf O O O O Hf O O Hf O Hf Hf O O O O O Hf O Hf O Hf O Hf Hf Hf O Hf O Hf O Hf O Hf O O Hf O O Hf O Hf O O O O O O Hf Hf Hf Hf O O O O Hf O O O O O O O O O Hf O O O O O O O Sn W O Sn O W O O Sn Sn Sn O O O O O O O O Sn O", "tags": "11010110011110111000000011111010111100011100100100101001100110111001000112222112122212121111211211121212221122211211221112111221122222221111221211111111111111111111111111", "positions_angstrom": [[10.405, 6.815, 10.784], [8.792, 6.667, 10.999], [9.562, 9.841, 6.697], [0.574, 7.866, 11.913], [8.583, 8.67, 6.089], [0.208, 7.929, 9.609], [10.194, 2.602, 11.69], [3.155, 3.699, 8.252], [9.185, 4.072, 5.992], [4.706, 6.296, 11.026], [4.925, 8.68, 9.336], [0.01, 10.446, 10.864], [6.397, 8.069, 9.701], [2.905, 9.26, 7.984], [2.406, 9.256, 10.512], [8.73, 0.609, 12.667], [3.555, 9.538, 9.39], [1.441, 1.63, 7.687], [7.373, 2.01, 6.171], [2.531, 6.176, 7.702], [7.741, 3.559, 6.623], [5.068, 5.57, 7.981], [2.299, 7.861, 5.761], [6.284, 1.317, 8.443], [3.895, 1.016, 13.555], [1.502, 3.044, 10.031], [6.922, 8.944, 10.995], [6.107, 2.753, 10.504], [7.952, 8.9, 14.039], [8.574, 0.166, 7.713], [8.471, 10.523, 14.164], [7.752, 3.458, 8.278], [5.175, 7.466, 15.925], [7.22, 2.337, 9.374], [6.272, 4.925, 12.908], [8.391, 5.848, 12.321], [7.122, 0.737, 7.186], [2.515, 6.272, 6.084], [0.587, 4.054, 7.707], [5.239, 0.186, 12.717], [9.633, 5.86, 13.307], [3.506, 5.776, 10.06], [2.121, 0.061, 5.783], [1.067, 1.28, 6.118], [0.82, 9.023, 10.729], [4.037, 5.784, 5.607], [10.129, 0.573, 5.784], [3.077, 10.356, 14.27], [3.575, 5.255, 8.536], [0.416, 9.106, 7.208], [7.657, 4.388, 12.198], [7.108, 8.424, 6.787], [9.712, 10.458, 15.15], [5.492, 5.781, 6.421], [1.964, 9.177, 6.658], [6.982, 6.513, 12.956], [3.946, 0.599, 9.522], [1.657, 3.068, 8.424], [7.347, 8.009, 8.347], [0.784, 3.776, 11.303], [6.093, 6.547, 10.19], [6.373, 9.893, 6.628], [4.463, 7.624, 11.892], [1.331, 8.91, 16.626], [9.491, 1.169, 11.34], [0.985, 2.749, 5.409], [1.237, 5.369, 5.536], [8.418, 1.561, 10.155], [6.233, 7.219, 6.155], [6.572, 4.59, 6.095], [0.334, 4.105, 6.106], [7.346, 7.02, 20.593], [5.238, 7.998, 14.428], [2.17, 8.335, 22.576], [0.407, 3.401, 24.392], [3.919, 7.221, 22.863], [5.665, 5.814, 22.378], [0.432, 10.602, 18.929], [5.688, 1.646, 18.438], [7.423, 0.594, 24.328], [5.979, 0.627, 20.232], [3.915, 3.405, 24.39], [0.414, 0.592, 24.334], [3.913, 1.97, 22.865], [5.168, 5.825, 16.222], [0.419, 7.218, 22.87], [9.122, 5.864, 20.252], [7.411, 3.404, 24.388], [0.393, 6.938, 20.648], [3.709, 4.623, 20.096], [0.546, 3.59, 15.469], [1.414, 5.124, 17.861], [9.162, 4.554, 23.965], [5.837, 4.29, 14.261], [5.426, 5.904, 20.22], [2.158, 0.558, 22.38], [9.255, 2.741, 20.01], [9.057, 8.564, 17.272], [7.271, 8.082, 18.605], [2.161, 4.553, 23.965], [4.189, 3.042, 18.907], [5.663, 3.086, 22.57], [2.951, 10.155, 16.253], [3.912, 5.845, 24.331], [0.409, 1.968, 22.863], [3.925, 8.653, 24.392], [10.327, 10.26, 17.118], [1.51, 1.034, 16.59], [5.664, 4.555, 23.959], [7.419, 8.654, 24.389], [5.67, 8.338, 22.568], [1.862, 0.814, 20.126], [2.567, 5.567, 15.1], [9.162, 5.814, 22.384], [1.829, 5.645, 20.031], [9.827, 2.656, 18.097], [9.172, 9.806, 23.961], [9.173, 8.336, 22.576], [6.59, 7.956, 16.627], [0.406, 1.907, 20.829], [7.183, 9.77, 19.462], [0.424, 8.651, 24.397], [4.044, 1.687, 20.561], [1.076, 3.084, 17.29], [4.086, 4.151, 15.254], [7.414, 1.97, 22.859], [5.672, 9.803, 23.96], [0.145, 4.445, 20.107], [5.784, 4.571, 18.684], [5.666, 0.561, 22.378], [7.41, 5.846, 24.337], [7.419, 7.221, 22.864], [3.916, 0.594, 24.333], [2.16, 3.082, 22.58], [9.168, 0.561, 22.373], [2.155, 5.81, 22.382], [5.089, 0.255, 16.309], [6.671, 3.125, 16.476], [3.776, 7.037, 20.77], [4.137, 2.258, 14.553], [0.413, 5.843, 24.342], [2.17, 9.803, 23.965], [7.529, 1.776, 20.714], [9.161, 3.088, 22.571], [4.772, 9.465, 20.486], [7.989, 0.596, 17.296], [4.967, 5.002, 11.976], [0.184, 6.721, 15.536], [3.342, 1.74, 12.184], [4.851, 1.36, 11.02], [6.563, 1.29, 16.565], [8.032, 4.268, 20.256], [6.948, 5.048, 17.103], [2.259, 2.383, 18.87], [3.545, 8.631, 19.515], [3.596, 3.461, 16.994], [2.493, 7.162, 18.665], [8.718, 7.532, 15.602], [0.699, 5.104, 14.288], [1.887, 6.861, 16.74], [0.354, 5.256, 10.667], [3.687, 7.99, 16.385], [3.464, 9.964, 18.259], [5.358, 7.415, 18.859], [1.519, 4.208, 12.682], [2.13, 9.239, 20.348], [7.998, 5.714, 15.56], [8.226, 6.174, 18.301], [6.042, 8.553, 12.766], [7.242, 0.905, 14.819]]}, "run_times": ["melt and quench of 2 cells with the learned potential PET-MAD, 64 runs (170 atoms): 2,104 to 5,144 s each on 4 vCPUs (AMD EPYC, Intel Xeon).", "r²SCAN relaxation, 128 runs (170 atoms): 124 to 938 s each on 16 vCPUs (AMD EPYC, Intel Xeon).", "HSE06 single point, 3 runs (170 atoms): 432 to 1,078 s each on 16 vCPUs (AMD EPYC, Intel Xeon)."]}